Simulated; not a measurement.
{"formula": "Sr3Ga4O9", "space_group": "P-1", "property": "effective masses", "method": {"name": "r²SCAN without spin–orbit coupling or phonons, as the bare bands' conductivity masses, averaged over each edge's carriers at 300 K", "program": "The DFT code and BoltzTraP2 26.3.1"}, "notes": ["A carrier's mass is the harmonic mean over directions.", "The distance to the next band is the least at one k-point, among the states within 0.1 eV of the edge.", "A density-of-states mass gives the effective density of states at 300 K, and can lie under the conductivity mass where a band isn't parabolic.", "Coordinates of k are in the reciprocal axes of the conventional cell.", "The remaining notes are on the crystal's structure and ground state.", "The gap in r²SCAN is typically 20 to 30% too narrow, by our tests."], "caution": "Some of these results are doubtful; see the notes after them.", "structure": {"cell": {"a": 6.753, "b": 8.036, "c": 9.719, "alpha": 85.11, "beta": 72.59, "gamma": 74.34}, "sites": [["Sr", "2i", 0.0589, 0.0523, 0.1887], ["Sr", "2i", 0.1852, 0.5687, 0.1771], ["Sr", "2i", 0.3129, 0.2151, 0.4609], ["Ga", "2i", 0.2511, 0.7498, 0.4433], ["Ga", "2i", 0.3356, 0.5515, 0.7335], ["Ga", "2i", 0.3907, 0.1707, 0.8005], ["Ga", "2i", 0.4388, 0.8052, 0.9189], ["O", "2i", 0.0197, 0.8169, 0.3759], ["O", "2i", 0.2063, 0.3733, 0.7627], ["O", "2i", 0.2168, 0.7409, 0.6383], ["O", "2i", 0.2425, 0.0155, 0.8984], ["O", "2i", 0.2921, 0.2426, 0.2028], ["O", "2i", 0.3012, 0.6359, 0.9123], ["O", "2i", 0.377, 0.5223, 0.3711], ["O", "2i", 0.4106, 0.8009, 0.1142], ["O", "2i", 0.4366, 0.8975, 0.3849]], "relaxed_in": "r²SCAN", "starting_structure": "a calculated one from the Materials Project"}, "values": {"electron_mass_mₑ": 0.39, "electron_masses_by_direction_mₑ": {"at 22° from the normal to the ac plane": 0.37, "at 26° from a": 0.4, "at 34° from the normal to the ab plane": 0.4}, "electron_density_of_states_mass_mₑ": 0.38, "effective_density_of_conduction_states_at_300_K_per_cm3": 6e+18, "conduction_bottom_at": "Γ", "distance_to_the_next_conduction_band_eV": 1.91, "hole_mass_mₑ": 15, "hole_masses_by_direction_mₑ": {"at 43° from the normal to the ac plane": 7.8, "at 44° from b": 26, "at 17° from a": 32}, "hole_density_of_states_mass_mₑ": 13, "effective_density_of_valence_states_at_300_K_per_cm3": 1.2e+21, "valence_top_at": "near k = (0.44, 0.6, 0.19)", "distance_to_the_next_valence_band_eV": 0.04}, "ground_state": {"method": "r²SCAN", "program": "dft", "energy_above_hull_meV_per_atom": 0, "magnetic_order": "none"}, "notes_on_the_results": {"on_the_method": {"known_error": "We have no test on bands as narrow as its holes', whose masses depend strongly on the functional, and whose real carriers often hop as small polarons, while in our tests the electrons' masses of 12 semiconductors were 8% off HSE06's."}}, "run_times": {"this_property": ["r²SCAN single point with band energies, 6 runs (32 atoms, 24 k-points): from 11 s (bands at 1 k-point) to 2.2 min (bands at 306 k-points) on 16 vCPUs, summing to 7.9 min.", "BoltzTraP2, band interpolation and Boltzmann transport (32 atoms, 10 bands, 531 irreducible k-points): 9 s on 4 vCPUs (Intel Xeon).", "Together these used 2.1 vCPU-hours."]}}